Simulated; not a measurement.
{"formula": "FePS3", "space_group": "C2/m", "property": "the band gap in LAK, TASK, mTASK or HLE17, semilocal stand-ins for a hybrid", "method": {"name": "a meta-GGA made for gaps, starting from the crystal as relaxed in r²SCAN+rVV10", "program": "VASP 6.6.1", "settings": {"functional": "HLE17"}, "run_in": "HLE17", "in_general": "Each meta-GGA is self-consistent on the ground state's structure and magnetic order, without spin–orbit coupling. Against measured gaps, our mean signed errors for s–p semiconductors and for insulators over 4.5 eV were: TASK +0.1 and −0.5 eV, mTASK +0.4 and +0.5, LAK −0.2 and −2.4, HLE17 −0.3 and −1.7, and r²SCAN −0.6 and −2.5. All were low for oxides with empty d shells, and TASK averaged −0.7 in oxides and fluorides. VASP gives the levels, and our own scripts find the band edges. Any check in GPAW calls Libxc through a wrapper of our own for LAK and HLE17, and makes some of its PAW files afresh.", "caveats": ["HLE17's authors scaled its exchange and correlation empirically, partly to match semiconductors' measured band gaps, and this crystal may have been among those used."]}, "structure": {"cell": {"a": 5.864, "b": 10.304, "c": 6.692, "beta": 107.13}, "sites": [["Fe", "4g", 0, 0.1762, 0], ["P", "4i", 0.4473, 0, 0.8291], ["S", "4i", 0.2381, 0, 0.2394], ["S", "8j", 0.2467, 0.3336, 0.2481]], "relaxed_in": "r²SCAN+rVV10", "starting_structure": "a measured one from the Crystallography Open Database"}, "values": {"band_gap_in_HLE17_in_eV": 1.06, "excess_of_the_least_direct_gap_over_the_band_gap_in_HLE17_in_eV": 0.04}, "notes_on_the_results": {"notes": ["Band gap in HLE17, by VASP, on the structure and in the magnetic order that r²SCAN+rVV10 gave: 1.06 eV, indirect. The least direct gap is 1.10 eV. That is in the zone of the magnetic cell, which is twice as large as the crystal's primitive cell and folds its bands.", "Band gap in r²SCAN+rVV10 itself, by our DFT code in the ground state: 0.59 eV, direct.", "Moments within atomic spheres in HLE17: Fe 3.47 μB (r²SCAN+rVV10 has 3.43)."]}, "run_times": {"this_calculation": ["VASP, HLE17 ground state and band-edge search, including its r²SCAN start (20 atoms, 48 k-points, spin-polarised): 76 min on 16 vCPUs (AMD EPYC)."]}}